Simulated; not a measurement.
{"formula": "TiV2B", "space_group": "Cmcm", "property": "electric field gradients and quadrupole couplings", "method": {"name": "r²SCAN", "program": "dft", "known_error": "In our tests on 74 crystals, 83 quadrupole couplings of various elements lay typically 10% from the measured ones, and within 25% four times in five, though small ones can be far off."}, "notes": ["The gradients are for atoms at rest. Vzz is the tensor's principal value of largest size. A coupling is the size of eQVzz/h, for the isotope's tabulated quadrupole moment Q (Stone, IAEA, INDC(NDS)-0833, 2021)."], "caution": "Some of these results are doubtful; see the notes after them.", "structure": {"cell": {"a": 3.163, "b": 8.903, "c": 6.92}, "sites": [["Ti", "4c", 0, 0.0613, 0.25], ["V", "8f", 0, 0.3534, 0.051], ["B", "4c", 0, 0.7693, 0.25]], "relaxed_in": "r²SCAN", "starting_structure": "a calculated one from the Alexandria database"}, "values": {"sites": {"Ti": {"Vzz_1e21_V_per_m2": 2.83, "asymmetry": 0.86, "isotope": "49Ti", "quadrupole_coupling_size_MHz": 16.9, "highest_NQR_line_MHz": 3.33}, "V": {"Vzz_1e21_V_per_m2": -2.05, "asymmetry": 0.95, "isotope": "51V", "quadrupole_coupling_size_MHz": 2.58, "highest_NQR_line_MHz": 0.498}, "B": {"Vzz_1e21_V_per_m2": 0.29, "asymmetry": 0.59, "Vzz_axis": "along b", "isotope": "11B", "quadrupole_coupling_size_MHz": 0.289, "highest_NQR_line_MHz": 0.153}}}, "ground_state": {"method": "r²SCAN", "program": "dft", "energy_above_hull_meV_per_atom": 96, "magnetic_order": "none"}, "notes_on_the_results": {"notes": ["By Löwdin's projections, B's p orbital along the axis of Vzz holds 1.00 electrons, and the two across it 0.98 each on average. These counts move charge from anions to cations, so they compare only between sites with like neighbours, and to about 0.03 electron. In our tests an imbalance of under 0.2 electron followed the gradient poorly.", "At Ti and V, a coarser mesh of k-points may change the gradient by up to a quarter, or by 0.04 × 10²¹ V/m² where it is small.", "Where the asymmetry is near 1, Vzz's sign and axis say little."]}, "run_times": {"this_property": ["r²SCAN single point with electric field gradients, 2 runs (8 atoms): 11 s (1,920 k-points) and 31 s (3,888 k-points) on 16 vCPUs.", "r²SCAN single point (8 atoms, 960 k-points): 38 s on 4 vCPUs (Intel Xeon).", "Together these used 14 vCPU-minutes."]}}